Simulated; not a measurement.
{"formula": "Sc5Bi3", "space_group": "Pnma", "property": "orbital make-up of the electronic states", "method": {"name": "r²SCAN, with Löwdin's projections of the states", "program": "our DFT code", "known_error": "In our tests on 61 crystals, our DFT code and VASP agreed within 0.05 eV on a centre and 1 point on a share nine times in ten, but another choice of orbitals often changes a share by 10 to 60% of itself, and typically moves a centre by 0.1 eV, or by 0.3 for an early metal's d and 0.7 for a metal's p."}, "notes": ["Our DFT code projects the states on free atoms' orbitals, made orthogonal by Löwdin's method, and our own script averages over energy, so counts and shares are approximate.", "A shell's centre is the mean energy of the middle 80% of its filled states, over all its element's atoms, and its marks are the means around their 10% and 90% points. Its count includes its share of the bonds, so a formally empty shell has one too.", "Energies are from the Fermi level, and states are counted down to −17 eV. A shell may have gaps between its marks, so its centre is a mean and needn't be a level. Weight in a distant band can pull a mark far out, and the centre too.", "Densities of states are of both spins, and are converged to about 5%, except beside narrow peaks and in dips. Those at the Fermi level are averaged over about 0.1 eV, so beside a steep edge they take in its tail.", "The rest of the states lies in shells that aren't named, such as most elements' outer s, or in no orbital, as between the atoms. Most metals' empty p shells aren't projected on, so their neighbours' counts and shares take in part of that weight.", "The d shell of Sc is wide enough to take in part of the neighbours' states, so its weight in the filled states and at the Fermi level can be too high.", "These states are calculated without spin–orbit coupling, which would split Bi 6p."], "caution": "The crystal's structure or ground state is in some doubt; see the notes after the results.", "values": {"filled_shells": {"Sc 3d": {"electrons_per_atom": 1.9, "centre_eV": -1.6, "lower_mark_eV": -5.1, "upper_mark_eV": -0.2}, "Bi 6s": {"electrons_per_atom": 1.6, "centre_eV": -11.65, "lower_mark_eV": -12.1, "upper_mark_eV": -10.4}, "Bi 6p": {"electrons_per_atom": 4.0, "centre_eV": -3.26, "lower_mark_eV": -4.8, "upper_mark_eV": -1.9}}, "states_at_the_fermi_level_per_eV_per_atom": 0.73, "mean_states_per_eV_per_atom_in_ranges_from_the_fermi_level": {"−1.5 to 0 eV": 0.51, "−0.3 to 0 eV": 0.72, "0 to 0.3 eV": 0.73, "0 to 1.5 eV": 0.99}, "shares_at_the_fermi_level_percent": {"Sc 3d": 88, "Bi 6p": 4, "the rest": 8}, "states_at_the_fermi_level_per_eV_per_atom_of_its_element": {"Sc 3d": 1.02, "Bi 6s": 0.004, "Bi 6p": 0.072}}, "structure": {"cell": {"a": 11.322, "b": 8.936, "c": 7.814}, "sites": [["Sc", "4c", 0.006, 0.25, 0.0207], ["Sc", "4c", 0.231, 0.25, 0.324], ["Sc", "4c", 0.2878, 0.25, 0.8393], ["Sc", "8d", 0.065, 0.0645, 0.6932], ["Bi", "4c", 0.4746, 0.25, 0.0982], ["Bi", "8d", 0.1755, 0.5091, 0.064]], "relaxed_in": "r²SCAN", "starting_structure": "a calculated one from the Materials Project"}, "ground_state": {"method": "r²SCAN", "program": "our DFT code", "energy_above_hull_meV_per_atom": 0, "magnetic_order": "ferromagnetic", "kind_of_order_is_decided_in_this_method": false}, "notes_on_the_results": {"notes": ["Within 1.5 eV of the Fermi level the density of states, per eV and atom and averaged over about 0.1 eV, is highest (1.35) at the upper end of that range. Within 1.5 eV of the Fermi level it is lowest (0.037) at −1.30 eV.", "The remaining notes are on the crystal's structure and ground state.", "The magnetic order is undecided, since the lowest states are too close to rank with confidence. DFT often gives a metal weak moments that the real one lacks, so this one's may not be real."]}, "run_times": {"this_property": ["Our DFT code, r²SCAN single point with density of states (32 atoms, 80 k-points, 432-point k-mesh for the density of states, spin-polarised): 10 min on 16 vCPUs (AMD EPYC)."]}}